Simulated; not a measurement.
{"formula": "NiPt2Zn4", "space_group": "R-3m", "property": "Bader charges", "method": {"name": "r²SCAN, with Bader's analysis of the density", "program": "our DFT code", "known_error": "In our tests on over 100 crystals, our DFT code's and VASP's mean charges of an element differed by 0.01 e in the median, and by about 0.3 e at most, in perchlorates, where our DFT code's match a calculation with all the electrons."}, "notes": ["A Bader charge is not an oxidation state: in a salt it's usually smaller, and in an alloy it also counts how the atoms share the space.", "Our own script averages the atoms' charges, and gives any maximum of the density on a bond between two like atoms of a non-metal or metalloid to those atoms.", "Electrons between the atoms, as in an electride, count as an atom's unless the density has a maximum there.", "The values leave out spin–orbit coupling."], "structure": {"cell": {"a": 4.224, "c": 19.918}, "sites": [["Ni", "3a", 0, 0, 0], ["Pt", "6c", 0, 0, 0.2555], ["Zn", "6c", 0, 0, 0.128], ["Zn", "6c", 0, 0, 0.3843]], "relaxed_in": "r²SCAN", "starting_structure": "a calculated one from the Alexandria database"}, "values": {"mean_charges_e": {"Ni": 0.07, "Pt": -1.07, "Zn": 0.52}, "mean_basin_volumes_Å3": {"Ni": 11.8, "Pt": 21.0, "Zn": 12.2}}, "ground_state": {"method": "r²SCAN", "program": "our DFT code", "energy_above_hull_meV_per_atom": 55, "magnetic_order": "none"}, "run_times": {"this_property": ["Our DFT code, r²SCAN single point with Bader charges (7 atoms, 864 k-points): 21 s on 4 vCPUs (AMD EPYC)."]}}